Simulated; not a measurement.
{"formula": "FeTiO3", "space_group": "R-3", "property": "how the gap and the moments change with volume and pressure", "method": {"name": "a calculation under pressure, starting from the crystal as relaxed in BLYP", "program": "our DFT code", "run_in": "BLYP", "as_run": ["Our DFT code calculated the response to pressure, in BLYP."], "in_general": "The crystal is held at 2% less and more volume, or 1% if its gap is narrow, with its shape and atoms relaxed, in the ground state's own method and magnetic order. The gap is that method's own, and not a hybrid's. No slope counts where the two sides differ widely, as when another band edge or spin state takes over. Our DFT code or VASP gives each cell's forces, stress, moments and levels. Our DFT code relaxes the atoms, and our own scripts do so for VASP, whose stress they correct for its cutoff. They also choose the cells and take differences.", "caveats": ["The ground state's runs didn't search the filling of the open d or f shell, so a state of lower energy, perhaps with a gap, may have been missed."]}, "notes": ["Our DFT code calculated the response to pressure, in BLYP."], "structure": {"cell": {"a": 5.128, "c": 14.277}, "sites": [["Fe", "6c", 0, 0, 0.1483], ["Ti", "6c", 0, 0, 0.3535], ["O", "18f", 0.0148, 0.3652, 0.9208]], "relaxed_in": "BLYP", "starting_structure": "a measured one from the Crystallography Open Database"}, "values": {"gap's_slope_with_the_logarithm_of_the_volume_in_eV": null, "gap's_slope_with_pressure_in_meV_per_GPa": null, "least_direct_gap's_slope_with_the_logarithm_of_the_volume_in_eV": null, "growth_of_the_moments_for_1%_more_volume_in_%": -0.02, "bulk_modulus_under_hydrostatic_pressure_in_GPa": 165}, "notes_on_the_results": {"notes": ["Under pressure: with 2% less and more volume (steps of 0.02 in ln V), and the shape and atoms relaxed, in the same magnetic order, the pressure changes by +3.46 and −3.13 GPa, which is a bulk modulus of 165 GPa. Each 1% of volume changes a by 0.27% and c by 0.46%.", "The integral of the spin density's size, which is 0.81 μB per atom, changes by +0.02% when squeezed and by −0.04% when stretched, so d ln m/d ln V is −0.02. The net moment doesn't change."]}, "run_times": {"this_calculation": ["Our DFT code, BLYP relaxation in a fixed cell, 5 runs (10 atoms, 800 k-points, spin-polarised): from 8 s (1 step) to 49 s (6 steps) on 16 vCPUs, summing to 2.2 min."]}}